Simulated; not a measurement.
{"formula": "Ni6Co3S8", "space_group": "Imm2", "property": "Bader charges", "method": {"name": "r²SCAN, with Bader's analysis of the density", "program": "our DFT code", "known_error": "In our tests on over 100 crystals, our DFT code's and VASP's mean charges of an element differed by 0.01 e in the median, and by about 0.3 e at most, in perchlorates, where our DFT code's match a calculation with all the electrons."}, "notes": ["Sites are numbered by element in the order of the structure's list, and are given only where an element's atoms differ by 0.05 e or more.", "A Bader charge is not an oxidation state: in a salt it's usually smaller, and in an alloy it also counts how the atoms share the space.", "Our own script averages the atoms' charges, and gives any maximum of the density on a bond between two like atoms of a non-metal or metalloid to those atoms.", "Electrons between the atoms, as in an electride, count as an atom's unless the density has a maximum there.", "The remaining notes are on the crystal's structure and ground state.", "r²SCAN can give a metal moments that are too large, or that the real one lacks, and can choose the wrong order."], "caution": "The crystal's structure or ground state is in some doubt; see the notes after the results.", "values": {"mean_charges_e": {"Ni": 0.48, "Co": 0.67, "S": -0.62}, "charges_of_unlike_sites_e": {"Co1": 0.78, "Co2": 0.62, "S1": -0.64, "S2": -0.62, "S3": -0.56, "S4": -0.59, "S5": -0.63}, "mean_basin_volumes_Å3": {"Ni": 11.0, "Co": 10.7, "S": 18.5}}, "structure": {"cell": {"a": 7.028, "b": 7.025, "c": 9.96}, "sites": [["Ni", "4c", 0.2541, 0, -0.0008], ["Ni", "4d", 0, 0.2534, 0.2523], ["Ni", "4d", 0, 0.2539, 1], ["Co", "2a", 0, 0, 0.6307], ["Co", "4c", 0.251, 0, 0.2516], ["S", "2a", 0, 0, 0.3847], ["S", "2a", 0, 0, 0.8681], ["S", "2b", 0, 0.5, 0.3754], ["S", "2b", 0, 0.5, 0.8724], ["S", "8e", 0.2394, 0.2426, 0.6279]], "relaxed_in": "r²SCAN", "starting_structure": "a calculated one from the Materials Project"}, "ground_state": {"method": "r²SCAN", "program": "our DFT code", "energy_above_hull_meV_per_atom": 22, "magnetic_order": "ferrimagnetic", "kind_of_order_is_decided_in_this_method": false}, "notes_on_the_results": {"notes": ["The remaining notes are on the crystal's structure and ground state.", "The magnetic order is undecided, since most of the net moment is that of Co spins, alone or in chains or layers, on which the other spins' couplings largely cancel, and no order was obtained that differs only in that these alternate."]}, "run_times": {"this_property": ["Our DFT code, r²SCAN single point with Bader charges (17 atoms, 7×7×7 k-mesh, spin-polarised): 4.7 min on 16 vCPUs (AMD EPYC)."]}}